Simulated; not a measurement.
{"formula": "NaAlGe", "space_group": "P4/nmm", "property": "relaxed structure and ground state", "method": {"name": "r²SCAN", "program": "VASP 6.6.1", "in_general": "The crystal is relaxed with density functional theory in VASP, a plane-wave PAW code, using r²SCAN, a meta-GGA functional, with spin. DFT starts from a learned potential's guess (PET-MAD or PET-OMat) where that lies near the starting structure, and from the starting structure too where the guess goes far. A few collinear magnetic orders are tried wherever a moment survives, and the relaxation keeps the starting symmetry unless such an order lowers it. All this is at 0 K, for perfectly ordered crystals, without zero-point energy, spin–orbit coupling, a Hubbard U or long-range dispersion forces. VASP gives the energies, forces and stresses, and our own optimiser moves the atoms and the cell, with the stress corrected for the finite cutoff."}, "structure": {"origin_choice": 2, "cell": {"a": 4.143, "c": 7.335}, "sites": [["Na", "2c", 0.25, 0.25, 0.3611], ["Al", "2a", 0.75, 0.25, 0], ["Ge", "2c", 0.25, 0.25, 0.786]], "relaxed_in": "r²SCAN", "starting_structure": "a measured one from the Crystallography Open Database", "before_relaxation": {"space_group": "P4/nmm", "origin_choice": 2, "cell": {"a": 4.164, "c": 7.427}, "sites": [["Na", "2c", 0.25, 0.25, 0.382], ["Al", "2a", 0.75, 0.25, 0], ["Ge", "2c", 0.25, 0.25, 0.783]]}}, "values": {"volume_Å3_per_atom": 20.99, "density_g_per_cm3": 3.23, "formation_energy_eV_per_atom": -0.268, "cohesive_energy_eV_per_atom": 3.12, "band_gap_eV": 0.0, "magnetic_order": "none"}, "measured": ["Measured at an unlisted temperature: a = 4.164 Å and c = 7.427 Å (Zeitschrift für Naturforschung B 34, 352, 1979; COD 7221266). The relaxed volume is 2.2% smaller. In the measured cell, the relaxed fractional coordinates put every atom within 0.16 Å of its measured place. One Na atom's 4 nearest Al in the measured crystal lie at a mean of 3.52 Å, and in the relaxed one the same atoms lie at a mean of 3.36 Å. One Na atom's 4 nearest Na in the measured crystal lie at a mean of 3.43 Å, and in the relaxed one the same atoms lie at a mean of 3.57 Å. Either the calculation or the measurement may be at fault, since published coordinates are often much less sure than the cell."], "notes_on_the_results": {"notes": ["Relaxed NaAlGe: space group P4/nmm, 6 atoms in the primitive cell, 20.99 Å³ per atom, 3.23 g/cm³", "Neighbours: Na has 5 Ge at 3.12 Å, 4 Al at 3.36 Å and 4 Na at 3.57 Å. Al has 4 Ge at 2.60 Å, 4 Al at 2.93 Å and 4 Na at 3.36 Å. Ge has 4 Al at 2.60 Å and 5 Na at 3.12 Å.", "DFT ends in this structure both from the starting structure and from a learned potential's guess.", "Formation energy: −0.268 eV per atom, from bcc Na (space group Im-3m), fcc Al (space group Fm-3m) and Ge (space group Fd-3m).", "Magnetism: no moments survive from a start with parallel spins.", "Band gap (r²SCAN): none, as the valence and conduction bands overlap, by at least 0.19 eV. The density of states at the Fermi level, averaged over about 0.1 eV, is 0.10 per eV per atom."]}, "run_times": {"this_calculation": ["VASP, r²SCAN single point, 3 runs (6 atoms): from 70 s (36 k-points, spin-polarised, light settings) to 2.1 min (384 k-points) on 4 vCPUs (AMD EPYC), summing to 4.4 min.", "The learned potential PET-OMat, finite-difference Hessian to precondition DFT's relaxation, 2 runs (6 atoms): 8 to 10 s each on 4 vCPUs (Intel Xeon).", "VASP, r²SCAN relaxation, 2 runs (6 atoms, 4 steps): 3.4 min (75 k-points) and 4.9 min (150 k-points) on 4 vCPUs (AMD EPYC).", "VASP, r²SCAN single point with band energies (6 atoms, 384 k-points, bands at 441 k-points): 15 min on 4 vCPUs (AMD EPYC).", "Together these used 1.9 vCPU-hours."]}}